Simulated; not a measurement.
{"material": "amorphous SiO₂/largely crystalline HfO₂ with an oxide layer of 75% Al and 25% Ga", "family": "dipole layers between amorphous silica and largely crystalline hafnia", "design": {"dopant": "Ga", "codopant": "Al", "share": 75}, "added_cations_1e14_per_cm2": {"Al": 5.44, "Ga": 1.81}, "method": "Learned potentials made this structure. NEP89 quenched the two films, and PET-MAD relaxed them, and then, with every mass set to 25 u, melted the middle of the stack at 5000 K, held it at 3200 K for 4.5 ps, cooled it to 1400 K in 9 ps and then to 100 K, and relaxed it. r²SCAN at 500 eV (PAW, Γ point, dipole correction) then relaxed it for up to 12 steps, towards 0.12 eV/Å. Atoms tagged 0 stayed where the potentials put them, and those tagged 2 moved as one body. The undoped stacks' and crystalline oxides' values were calculated beforehand in the DFT code, with the same PAW files. A threshold shift is the vacuum step of a blank, which is the same stack with a layer of HfO₂, less this stack's.", "check_against_measurements": "This method missed its check: for six elements, differences between mean shifts were 0.32 V off, where 0.25 was allowed and predicting no change gives 0.44. That supports a large change's direction, and not its size. The other quantities are unchecked. Measured with Al alone, in other stacks: +40 mV for each 10¹⁴/cm² (Suarez-Segovia et al., IEEE Electron Device Letters), and +0.12 V for 0.56 nm of its oxide (Zheng et al., IEEE Transactions on Electron Devices, 2022). No measured shift was compared for Ga.", "limits": "There is no silicon channel, gate metal or fixed charge, and the layer was put at the interface by hand. The potentials have no explicit long-range electrostatics. PET-MAD's energies favour large dipoles more than r²SCAN's do, so it probably exaggerates differences between layers. The slab's free faces can set its gap. The melt's height is fixed by an assumed volume for each oxide, which the added thickness mostly repeats.", "note": "This is one small glass. Its step scatters from glass to glass by 0.6 to 1.2 V, depending on the layer, so only the mean of many is a prediction. A state's shares are as the DFT code divides it among the atoms, and another division would give other shares.", "zero_of_the_shifts": "The blank only adds HfO₂ to HfO₂, which should shift nothing, yet its vacuum step lies 0.26 ± 0.05 V from that of the stack with no layer, for an unknown cause. So the zero of these shifts is unsure by about that much, and those from the blank were mostly more negative than the measured ones.", "threshold_shift_of_all_cells_V": {"mean": 0.193, "standard_error": 0.076, "cells": 128, "mean_from_the_stack_with_no_layer": 0.458}, "r2SCAN": {"vacuum_step_hafnia_less_silica_eV": -1.235, "slab_gap_eV": 3.591, "highest_filled_state_shares": {"Si": 0.0, "O": 0.95, "Hf": 0.05, "Al": 0.0, "Ga": 0.0}, "lowest_empty_state_shares": {"Si": 0.0, "O": 0.42, "Hf": 0.58, "Al": 0.0, "Ga": 0.0}, "threshold_shift_V": -0.309, "largest_force_left_eV_per_angstrom": 0.102, "dopants": {"Al": {"effective_coordination_number": 4.37, "oxygen_bond_angstrom": 1.806, "share_of_its_oxygens_on_Si": 0.2, "share_of_its_oxygens_on_Hf": 0.85}, "Ga": {"effective_coordination_number": 3.98, "oxygen_bond_angstrom": 1.883, "share_of_its_oxygens_on_Si": 0.44, "share_of_its_oxygens_on_Hf": 0.67}}, "Si_O_Si_bridges": 44, "oxygens_on_one_Si": 8, "O_O_bonds": 0}, "structure_from_the_learned_potentials": {"cell_angstrom": [10.5, 10.5, 28.0], "elements": "Si O Si Si Si O O O O Si O O Si O O O O O Si O O Si O O Si Si O Si O Si O O O O Si O O Si O Si O O O Si Si O Si Si Si O Si O O O Si O O O O O O O O Si O O O O O Si O O Hf O Hf O O O O O O Hf O O O Hf Hf O Hf O O Hf Hf Hf O O Hf O Hf O O Hf Hf Hf O Hf O O O Hf O O Hf Hf Hf O O O O O O Hf O O Hf O O O O O O O O O O Hf O O Hf Hf O O O O O O O Al O O Al O Ga Al Al O Al Al O O O O O Ga", "tags": "00001001110001000001110011011001110110111000011011000011100110111100100022121212221221212222211121112112212222112212212112211122222111111211111111111111111111111111", "positions_angstrom": [[8.664, 9.329, 6.031], [10.185, 8.838, 5.97], [7.684, 6.596, 5.884], [7.259, 2.282, 8.31], [10.297, 7.365, 11.904], [2.057, 10.131, 5.952], [5.978, 1.662, 7.516], [5.938, 1.866, 16.532], [3.485, 10.446, 12.193], [2.852, 2.383, 8.889], [9.453, 3.037, 5.037], [3.985, 9.291, 7.427], [4.941, 5.082, 6.057], [9.901, 10.218, 9.759], [10.035, 4.465, 7.286], [1.264, 8.725, 8.015], [8.048, 9.364, 7.551], [1.68, 3.224, 8.083], [7.469, 8.053, 8.35], [4.461, 9.837, 9.797], [3.958, 7.364, 9.803], [3.22, 0.058, 10.609], [6.226, 5.941, 5.541], [8.746, 0.332, 5.42], [5.316, 4.395, 8.983], [4.869, 6.656, 10.972], [8.416, 2.32, 7.194], [8.641, 0.493, 10.53], [4.142, 3.317, 9.109], [5.539, 1.998, 5.97], [4.389, 0.881, 5.7], [0.357, 3.233, 12.004], [0.227, 7.809, 10.398], [7.741, 1.289, 9.458], [3.386, 0.126, 6.741], [2.78, 1.621, 10.337], [0.512, 4.808, 9.748], [2.026, 5.938, 5.904], [8.737, 7.74, 12.208], [7.553, 8.334, 11.306], [6.785, 3.717, 8.869], [6.88, 1.986, 5.047], [7.811, 8.13, 5.282], [4.512, 8.522, 8.728], [0.859, 4.606, 8.2], [8.984, 1.568, 11.665], [9.781, 2.346, 12.85], [1.22, 8.806, 6.394], [3.694, 10.408, 13.771], [5.425, 5.299, 10.325], [9.922, 4.499, 5.657], [8.8, 5.603, 5.262], [1.813, 5.718, 7.505], [5.887, 7.891, 8.209], [0.833, 4.608, 11.332], [3.36, 3.439, 14.245], [6.039, 7.705, 11.502], [4.932, 5.23, 7.66], [3.539, 5.602, 5.439], [1.914, 9.693, 10.304], [9.112, 3.784, 17.734], [0.9, 5.006, 5.141], [7.62, 9.933, 11.252], [0.643, 9.129, 9.537], [7.975, 7.849, 9.822], [10.43, 5.756, 12.051], [4.967, 3.49, 5.746], [1.839, 7.519, 5.651], [4.876, 0.885, 14.233], [8.409, 1.913, 5.623], [7.998, 6.759, 7.498], [3.024, 1.074, 7.985], [6.277, 5.257, 21.437], [7.389, 3.508, 21.147], [3.553, 8.198, 16.209], [10.11, 0.005, 20.949], [8.631, 1.405, 18.184], [7.72, 1.758, 22.961], [7.132, 4.42, 16.163], [4.911, 1.755, 22.913], [10.109, 3.5, 20.945], [3.613, 0.005, 22.536], [4.927, 6.714, 15.416], [2.141, 0.004, 21.144], [7.391, 0.01, 21.147], [3.383, 7.362, 19.414], [1.026, 1.754, 21.426], [10.005, 8.408, 15.872], [1.027, 8.755, 21.429], [2.469, 8.756, 22.959], [2.468, 1.757, 22.952], [8.865, 3.505, 22.534], [1.027, 5.254, 21.427], [7.055, 2.817, 17.834], [7.483, 9.799, 16.734], [8.88, 6.374, 14.713], [6.278, 8.759, 21.435], [4.092, 9.302, 19.028], [8.226, 7.316, 19.003], [6.924, 5.75, 19.066], [4.861, 0.008, 20.953], [5.897, 5.723, 17.18], [0.012, 2.26, 17.778], [8.864, 0.007, 22.536], [7.722, 5.256, 22.963], [2.494, 10.476, 18.674], [10.163, 1.756, 22.905], [4.912, 5.256, 22.912], [2.14, 7.005, 21.145], [6.275, 1.758, 21.436], [4.662, 9.773, 16.609], [1.696, 7.196, 16.475], [3.614, 7.004, 22.537], [3.611, 3.505, 22.536], [5.868, 10.227, 18.131], [10.108, 7.004, 20.945], [4.911, 8.754, 22.908], [1.586, 8.466, 19.273], [2.468, 5.255, 22.958], [2.989, 5.428, 19.408], [6.188, 1.498, 19.157], [8.867, 7.005, 22.537], [7.721, 8.761, 22.962], [10.06, 6.596, 18.169], [3.308, 3.678, 18.571], [3.332, 4.074, 16.645], [4.86, 7.005, 20.952], [10.163, 5.253, 22.902], [4.86, 3.505, 20.953], [2.14, 3.507, 21.14], [10.163, 8.75, 22.905], [7.417, 7.121, 17.073], [9.541, 8.987, 18.398], [4.346, 7.026, 17.727], [3.43, 1.589, 17.81], [8.008, 8.143, 15.491], [2.044, 5.573, 14.323], [7.389, 7.008, 21.152], [4.099, 1.984, 15.703], [0.444, 6.836, 14.849], [3.807, 8.786, 14.165], [6.755, 8.751, 19.27], [5.341, 4.009, 18.192], [0.143, 4.906, 15.838], [1.16, 3.961, 18.273], [10.311, 0.592, 16.514], [8.894, 3.308, 13.829], [10.4, 5.009, 17.62], [6.778, 8.367, 13.992], [0.632, 7.914, 13.172], [3.167, 4.884, 13.148], [4.342, 6.282, 12.538], [8.678, 4.57, 15.097], [0.866, 1.012, 15.144], [1.98, 4.127, 15.45], [1.246, 2.541, 15.966], [0.517, 8.207, 17.591], [8.994, 10.343, 17.45], [0.013, 1.201, 13.692], [1.914, 9.532, 17.075], [2.414, 4.741, 11.595], [1.096, 1.417, 19.235], [2.533, 0.505, 14.789], [5.211, 7.522, 13.774]]}, "structure_after_r2SCAN": {"cell_angstrom": [10.5, 10.5, 28.0], "elements": "Si O Si Si Si O O O O Si O O Si O O O O O Si O O Si O O Si Si O Si O Si O O O O Si O O Si O Si O O O Si Si O Si Si Si O Si O O O Si O O O O O O O O Si O O O O O Si O O Hf O Hf O O O O O O Hf O O O Hf Hf O Hf O O Hf Hf Hf O O Hf O Hf O O Hf Hf Hf O Hf O O O Hf O O Hf Hf Hf O O O O O O Hf O O Hf O O O O O O O O O O Hf O O Hf Hf O O O O O O O Al O O Al O Ga Al Al O Al Al O O O O O Ga", "tags": "00001001110001000001110011011001110110111000011011000011100110111100100022121212221221212222211121112112212222112212212112211122222111111211111111111111111111111111", "positions_angstrom": [[8.664, 9.329, 6.031], [10.185, 8.838, 5.97], [7.684, 6.596, 5.884], [7.259, 2.282, 8.31], [10.417, 7.36, 11.804], [2.057, 10.131, 5.952], [5.978, 1.662, 7.516], [6.258, 1.95, 16.394], [3.627, 10.577, 12.092], [2.859, 2.399, 8.871], [9.453, 3.037, 5.037], [3.985, 9.291, 7.427], [4.941, 5.082, 6.057], [9.945, 10.238, 9.724], [10.035, 4.465, 7.286], [1.264, 8.725, 8.015], [8.048, 9.364, 7.551], [1.68, 3.224, 8.083], [7.469, 8.053, 8.35], [4.49, 9.852, 9.762], [3.954, 7.373, 9.788], [3.246, 0.096, 10.546], [6.226, 5.941, 5.541], [8.746, 0.332, 5.42], [5.334, 4.392, 8.965], [4.916, 6.677, 10.911], [8.416, 2.32, 7.194], [8.712, 0.527, 10.517], [4.171, 3.303, 9.09], [5.539, 1.998, 5.97], [4.389, 0.881, 5.7], [0.563, 3.239, 11.972], [0.282, 7.779, 10.286], [7.756, 1.302, 9.469], [3.386, 0.126, 6.741], [2.756, 1.647, 10.307], [0.513, 4.816, 9.741], [2.026, 5.938, 5.904], [8.855, 7.657, 12.105], [7.63, 8.381, 11.368], [6.803, 3.724, 8.848], [6.88, 1.986, 5.047], [7.811, 8.13, 5.282], [4.512, 8.522, 8.728], [0.859, 4.606, 8.2], [9.14, 1.627, 11.598], [9.975, 2.351, 12.79], [1.22, 8.806, 6.394], [3.976, 10.556, 13.628], [5.489, 5.331, 10.273], [9.922, 4.499, 5.657], [8.8, 5.603, 5.262], [1.813, 5.718, 7.505], [5.887, 7.891, 8.209], [0.973, 4.622, 11.287], [3.603, 3.518, 14.074], [6.07, 7.758, 11.471], [4.932, 5.23, 7.66], [3.539, 5.602, 5.439], [1.946, 9.7, 10.303], [9.367, 3.982, 17.533], [0.9, 5.006, 5.141], [7.752, 9.979, 11.323], [0.678, 9.148, 9.516], [7.958, 7.934, 9.831], [10.616, 5.769, 12.058], [4.967, 3.49, 5.746], [1.839, 7.519, 5.651], [5.179, 1.026, 14.032], [8.409, 1.913, 5.623], [7.998, 6.759, 7.498], [3.024, 1.074, 7.985], [6.591, 5.482, 21.164], [7.703, 3.732, 20.873], [3.819, 8.368, 15.988], [10.424, 0.23, 20.676], [8.886, 1.594, 17.969], [8.033, 1.983, 22.687], [7.374, 4.561, 15.956], [5.224, 1.98, 22.639], [10.423, 3.725, 20.672], [3.927, 0.23, 22.262], [5.252, 6.875, 15.189], [2.455, 0.229, 20.87], [7.704, 0.234, 20.874], [3.686, 7.558, 19.161], [1.339, 1.979, 21.153], [10.266, 8.568, 15.635], [1.341, 8.98, 21.155], [2.782, 8.981, 22.685], [2.782, 1.982, 22.679], [9.179, 3.73, 22.26], [1.341, 5.478, 21.154], [7.334, 3.045, 17.652], [7.757, 9.98, 16.478], [9.121, 6.496, 14.573], [6.592, 8.984, 21.162], [4.382, 9.487, 18.774], [8.48, 7.531, 18.739], [7.191, 5.93, 18.83], [5.175, 0.232, 20.68], [6.163, 5.906, 16.931], [0.268, 2.446, 17.581], [9.178, 0.232, 22.262], [8.035, 5.481, 22.69], [2.776, 10.646, 18.433], [10.476, 1.981, 22.632], [5.225, 5.481, 22.638], [2.453, 7.23, 20.872], [6.588, 1.983, 21.163], [4.92, 9.958, 16.357], [1.965, 7.363, 16.264], [3.927, 7.229, 22.264], [3.925, 3.73, 22.263], [6.132, 10.498, 17.849], [10.422, 7.229, 20.672], [5.225, 8.979, 22.635], [1.868, 8.674, 19.013], [2.782, 5.48, 22.684], [3.285, 5.624, 19.163], [6.476, 1.738, 18.966], [9.181, 7.23, 22.263], [8.035, 8.986, 22.689], [10.318, 6.793, 17.913], [3.586, 3.845, 18.397], [3.591, 4.178, 16.457], [5.174, 7.23, 20.679], [10.477, 5.478, 22.629], [5.174, 3.73, 20.68], [2.454, 3.732, 20.867], [10.477, 8.975, 22.631], [7.668, 7.32, 16.822], [9.807, 9.17, 18.169], [4.622, 7.204, 17.476], [3.787, 1.715, 17.591], [8.281, 8.333, 15.242], [2.279, 5.655, 14.163], [7.703, 7.233, 20.879], [4.417, 2.117, 15.534], [0.691, 6.937, 14.673], [4.089, 8.921, 13.968], [7.048, 8.998, 18.993], [5.595, 4.199, 17.95], [0.395, 5.028, 15.65], [1.426, 4.163, 18.06], [10.595, 0.732, 16.386], [9.113, 3.326, 13.773], [10.658, 5.194, 17.424], [7.067, 8.52, 13.68], [0.795, 8.009, 12.988], [3.358, 4.925, 12.987], [4.45, 6.311, 12.459], [8.944, 4.686, 14.94], [1.155, 1.096, 15.018], [2.229, 4.229, 15.292], [1.48, 2.666, 15.789], [0.782, 8.402, 17.343], [9.232, 10.528, 17.251], [0.219, 1.19, 13.6], [2.196, 9.711, 16.818], [2.562, 4.78, 11.448], [1.457, 1.663, 18.986], [2.842, 0.665, 14.658], [5.473, 7.652, 13.54]]}, "run_times": ["melt and quench of 2 cells with the learned potential PET-MAD, 64 runs (164 atoms): 2,020 to 6,448 s each on 4 vCPUs (AMD EPYC, Intel Xeon).", "r²SCAN relaxation, 128 runs (164 atoms): 102 to 666 s each on 16 vCPUs (AMD EPYC, Intel Xeon).", "HSE06 single point, 4 runs (164 atoms): 408 to 1,128 s each on 16 vCPUs (AMD EPYC, Intel Xeon)."]}